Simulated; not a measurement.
{"film": "IrSi", "face": "IrSi(011)", "precursor": "IrCl(CO)3", "co_reactants": ["SiHCl3", "H2"], "about": "A calculated cycle of thermal atomic layer deposition (ALD), in growth on one face of the film itself, so it says nothing of nucleation on another material. Its values are calculated, and use a measurement only where they say so. The precursor and the process may never have been tried, and volatility wasn't calculated. * marks an adsorbed species, (g) a gas and (s) a solid. Formulas show which atoms are joined, and no multiple bonds.", "caveat": "In rev-vdW-DF2's tests of this slab with Cl, CO and an adatom, a finer k-mesh than the energies' moved an energy of adsorption by up to 0.03 eV (1.6%), and more held layers by 0.07 eV (4.1%), where the percentages are of those energies' mean size.", "series": ["Thermal ALD on IrSi(011) with SiHCl3 and then H2, in which the metal's precursor changes", "Thermal ALD on IrSi(011) from IrCl(CO)3, in which the co-reactant changes", "Thermal ALD from IrCl(CO)3 and SiHCl3 and then H2, in which the film or its face changes"], "conditions": "IrCl(CO)3 at 10 Pa for 2 s, then SiHCl3 at 100 Pa for 10 s, then H2 at 100 Pa for 10 s, each followed by 5 s in vacuum.", "method": {"slab": "The slab was cut from the crystal at rev-vdW-DF2's lattice (a = 5.556, b = 3.295, c = 6.265 Å), and is 7.4 Å thick, with its lowest 50% of atoms held and Si outermost. In rev-vdW-DF2 it had the lowest surface energy, by only 1 to 3%, of 38 endings of 9 low-index faces that aren't polar, each in its smallest cell, at chemical potentials midway between those of the film's equilibria with its two neighbouring solids.", "dft": "Plane-wave PAW DFT in our DFT code. Each adsorbed fragment and each step was calculated alone on a slab about 11 to 14 Å wide. Learned potentials proposed poses and paths, and rev-vdW-DF2 gave the structures and the adsorbates' harmonic vibrations. r²SCAN+rVV10, optB88-vdW and RPBE are single points on those. optB88-vdW is close kin to rev-vdW-DF2, so their agreement shows little. RPBE has no dispersion, and can leave a molecule unbound on those structures, which acts as a false barrier to its landing, so its kinetics means little for bulky precursors.", "network": "The steps were listed by rule: the loss of each ligand, the scissions of small fragments, chosen transfers of H and of ligands, and the ways to volatile products. A step outside that list may be faster. A metal complex or silane that any of our cycles doses is taken only in the pose in which it lands, even where a step makes it on the face. Some have a form that is lower by 0.2 to about 2 eV, so such a step can be far too slow. No step here joins C* to C2*, which can matter. ", "rates": "Harmonic transition-state theory, on the adsorbates' own modes less a saddle's lowest, with those under 50 cm⁻¹ raised to that, and ideal gases with their full entropy. There's no tunnelling, and equivalent paths count once. Diffusion and a molecule's landing in its adsorbed state are assumed to have no barrier. An atom joins or leaves a solid, with no barrier, as a bare adatom. On a flat face a lone one usually lies well above the solid, so the last ligand may leave more easily at a real step or island. A metal atom can also do so with one of the face's O, as at a kink, and in a further run with one halogen. Either can give etching, which may or may not be real. Where DFT's layers of a compound film's own elements, or of Al or Zn, gather into islands, atoms also pass straight between those and the solids, which can speed etching as well as growth, though a step's values are a lone adatom's. Other atoms first have to leave theirs.", "simulation": "Our own mean-field rate equations, with 15 sites a nm² and nothing fitted to measurements, ran from the clean face for up to 100 cycles. Residues can go on building up for thousands, so even a growth that isn't marked as still changing may later fall, or stop. By-products never return, one with a metal, Si or B but no C or H leaves no faster than its vapour pressure in that functional allows (where it isn't also a reactant, and the calculated solids and 100 Pa of O2 can make it up; RPBE's is often many powers of ten above the others', and can give false etching), and the face keeps its structure. In a cycle, residues stay on top and block the face, and a solid that their chemical potentials favour is only noted. The precursor was also run by itself, on the steps that all its cycles on this face share, and once more with its metal's carbides, nitrides, oxides and phosphides free to grow and one atomic layer of the film within reach. Any carbon of its own can also become graphite, with no barrier, in a third such run, and in no other. In those three its own O, and its N except on a nitride, are crowded as its other fragments are. No other solid has a surface of its own, so the model can miss the growth of an oxide that ends a real window. The cycles ended sooner only where they repeated exactly, or were very slow to integrate. Any others are marked as still changing if their deposit varied by over 5% plus 0.005 atoms a nm² in the last 30, unless they swing. A swing's mean can depend on the time steps. The metal and each calculated compound of the film's two elements can grow, with no barrier to nucleation or to mixing, though a bare metal atom reaches a compound only through its pure solid, and one atomic layer of the earlier film can react in each cycle, or in the whole of a reactant's run by itself. Many windows rest on that depth. Si or B that nothing takes up stays adsorbed, so its dose limits itself by assumption. Bare foreign adatoms that are under 1e-20 a site name no solid, unless the face also holds islands of them, or bare carbon chains. A gas whose solids weren't calculated is assumed to have another halide's vapour pressure: IrCl3 takes IrI3's. In rev-vdW-DF2 at 300 °C, 37 pairs of one metal's like chlorides, bromides and iodides, of which at least one was under 100 Pa, differed by a mean 0.8 powers of ten (6% of the free energy of vaporisation), and Mo's and Rh's fluorides by up to 4.", "crowding": "A fragment's binding weakens as in DFT's layers of it, or of one with the same two or more atoms other than H, and steeply beyond the densest, which a small cell can make too sharp for a large ligand. Any other, and NH3, is raised by the layer's spreading pressure times its van der Waals footprint, and if it's volatile by at most its binding. Any attraction in DFT's layers is left out, unless single atoms gather into islands. A gas with a calculated vapour pressure counts as volatile above 1e-4 Pa, a sharp switch that can itself start or stop the growth. Only this cycle's own layers lend their curves, so another cycle on this face may crowd the same fragment differently. A molecule that may lie on top of the layer takes almost no room, so one that evaporates slowly can pile up past a layer. A metal complex's saddle is raised as its reactants are, and any other by the mean of its two sides. There are no hydrogen bonds between unlike species, so NH3 and H2O are hindered too much. In 5678 of our rev-vdW-DF2 calculations of a fragment or a saddle in a layer of another, made after this rule was chosen, the mean rise was 0.52 eV, and 0.80 eV by this rule, whose mean error was 0.50 eV (77% of the rises' mean size). 40% of those layers were of O, CO, Cl or F, and 75% on pure metals. A full layer can jam, since a step's products need their whole size in it, which can give a false lack of growth. Growth can be very sensitive to those sizes: making one residue 7% smaller cut one cycle's a hundredfold, and giving fragments that differ only in H their own sizes, in place of one, moved some onsets by over 200 K, in several functionals alike. The model also assumes that H crowds only H, that bare metal atoms crowd only each other, that a co-reactant's own O, N, halogen, Si, B, Al or Zn species crowd only each other (but for O beside a halide or oxide precursor), and that all the rest crowd each other. In DFT's layers those groups do crowd each other. The assumption stands in for a real layer's defects and for reactions on top of it, so the groups' amounts can add up to more than a real face holds. One further run has a single group."}, "checks_against_measurements": ["This model missed our pass mark against published processes (70% of each outcome right, and temperatures within 50 K, better than guessing their median and 75% in order). So did an earlier version, whose cases guided its changes. It ran at its own doses, on flat faces, and is fitted to no case, but wasn't built blind to any. Growth counted, self-limited or not, at any temperature that the paper tried, unless one foreign solid stayed favoured. The figures are rev-vdW-DF2's. Its new cases are too few for a pass. Of 6 processes that grew the metal, it grew it in 3, but all of those are just old cases with one more dose. In 6 that grew an oxide or a nitride, it grew no metal, but nothing else either. For 7 precursors, its temperatures of decomposition were a mean 219 K from the published ones (42% of the absolute temperature; +162 K with its sign), or 120 K (23%; +40 K) if their carbon can become graphite, against 85 K for guessing their median. Many of the published ones are only upper bounds, and one is disputed. On the old cases, which are no test of the changes, it grew the metal in 19 of the 24 that did (RPBE in 4, and rev-vdW-DF2 in 2 if every adsorbate crowds every other), and wrongly in 3 of the 11 that didn't. It was off by 78 K (16%; +58 K) in 18 lowest reported temperatures of growth, against 47 K for guessing, and by 267 K (50%; +255 K) in 8 of decomposition, or 126 K (24%; +37 K) with graphite, against 86 K. Temperatures outside 50 to 650 °C count as those ends, and without graphite 9 of the 15 precursors didn't decompose below 650 °C. Most of the processes that grew the metal burn the ligands of Ru, Rh or Ir, and none confirms the model's growth from a chloride, or of a silicide or an aluminide.", "Against the tabulated enthalpies of 26 whole reactions of 12 precursors (halides, carbonyls and RuO₄), for each molecule of precursor, the mean absolute error was 1.57 eV (47% of the mean size) in rev-vdW-DF2, 1.59 (47%) in r²SCAN+rVV10, 1.94 (57%) in optB88-vdW and 1.76 (52%) in RPBE. Every one was too far uphill in every method, so the methods' spread doesn't show this error. VASP repeated three of them in all but RPBE, and was a further 0.05 to 0.36 eV uphill (2% to 13% of the error). In rev-vdW-DF2, 93 differences between them of over 0.3 eV (5.1 on average) were 15% off, and 95% had the right sign. So rev-vdW-DF2 missed our pass mark (0.5 eV and 15%). For 3 that burn two precursors' ligands, the mean absolute error was 5.53 eV (8.9% of the mean size) in rev-vdW-DF2, 4.46 (7.1%) in r²SCAN+rVV10, 5.67 (9.1%) in optB88-vdW and 4.88 (7.8%) in RPBE. So rev-vdW-DF2 missed our pass mark (the same).", "Against 15 barriers of small molecules on Ru, Rh, Ir and NiAl, derived from measurements (three are those of functionals that match molecular beams, one of them RPBE), the mean absolute error was 0.41 eV (46% of the mean size) in rev-vdW-DF2, 0.50 (55%) in r²SCAN+rVV10, 0.35 (39%) in optB88-vdW and 0.16 (18%) in RPBE. On average rev-vdW-DF2 put the 7 from the gas 0.56 eV (77%) too low, the 5 splittings on the surface 0.29 eV (31%) too low and the 3 recombinations 0.28 eV (22%) too high. In rev-vdW-DF2, 29 differences between them of over 0.2 eV (0.87 on average) were 58% off, and 86% had the right sign. So rev-vdW-DF2 missed our pass mark (0.2 eV and 25%, with differences under 50% off and 85% right in sign). RPBE met it. Trends between faces are barely tested. No measured case had a halogen, a precursor or a large ligand, or was on Mo or a silicide.", "Against 9 binding energies of H, O and small molecules on Ru, Rh and Ir, derived from measurements, the mean absolute error was 0.33 eV (29% of the mean size) in rev-vdW-DF2, 0.49 (43%) in r²SCAN+rVV10, 0.33 (29%) in optB88-vdW and 0.29 (25%) in RPBE. In rev-vdW-DF2, all of them were too strong. RPBE's error is mostly that of NH₃ and two alkanes, which it binds too weakly or not at all. In rev-vdW-DF2, 7 differences between them of over 0.2 eV (0.61 on average) were 25% off, and 100% had the right sign. So rev-vdW-DF2 missed our pass mark (0.2 eV and 25%, with differences under 50% off and 85% right in sign). Trends between faces are barely tested. No measured case had a halogen, a precursor or a large ligand, or was on Mo or a compound."], "this_network": {"fragments": 60, "steps": {"with a saddle": 83, "with no saddle on their lowest proposed path": 7, "with an estimated top": 4, "dropped, since a fragment of theirs falls apart by itself": 1}, "layers": 16}, "how_steps_are_given": "Each functional's list is the reaction energy and the barrier (electronic, in eV), and log10 of the rate constant per second at 200, 300 and 400 °C. All are for the bare face, and count from reactants that lie apart, so crowding changes them. A rate is the constant times each reactant's coverage, and a landing's is for one site at its dose's pressure. The bonds and the prefactor are rev-vdW-DF2's, and the prefactor goes with the electronic barrier at 300 °C. The lists of fastest steps rank only scissions, chosen transfers and desorption, and not additions or most other reverse steps, which may be faster.", "cycle": {"simulation": "rev-vdW-DF2's at 225 °C", "outcome": "self-limited growth; a dose converts or removes nearly all of the main solid within reach, so the amounts may depend on that assumed depth", "its last cycle's balance for each Ir atom, to two figures, without traces but with side reactions, which an endless supply of gas can make huge": "IrCl(CO)3(g) + 0.73 SiHCl3(g) + 1.2 H2(g) → 0.13 Ir3Si(s) + 0.59 IrSi(s) + 3 CO(g) + 3.2 HCl(g)", "route": "One closed route along that cycle's net flows, for one unit of IrSi. Others run beside it, so its net reaction needn't be the balance.", "net": {"reaction": "IrCl(CO)3(g) + SiHCl3(g) + 3/2 H2(g) → IrSi(s) + 3 CO(g) + 4 HCl(g)", "electronic energy, and free energy at 200, 300 and 400 °C with each gas at 1 bar, in eV": {"rev-vdW-DF2": [2.83, 0.37, -0.11, -0.58], "r²SCAN+rVV10": [2.94, 0.48, 0.0, -0.47], "optB88-vdW": [3.07, 0.61, 0.14, -0.33], "RPBE": [2.85, 0.39, -0.09, -0.56]}, "agreement": "The functionals disagree on the sign at 300 °C, where they differ by up to 0.25 eV.", "by_other_methods": {"about": "Enthalpy at 298 K, partly from measurement. The gases and the solid's free atoms are in each method, in Gaussians, with rev-vdW-DF2's vibrations. The atoms condense by their elements' measured enthalpies of sublimation (CRC Handbook, 2000), and a compound forms from its elements in rev-vdW-DF2. It has no spin–orbit coupling, whose lowering of a heavy atom would put deposition further downhill. No rate or simulation uses it. Against the tabulated enthalpies of 12 reductions of gaseous halides and oxides by H₂, the mean absolute error was 0.46 eV (20% of the mean size) in ωB97M-V, 0.55 (23%) in ωB97M(2) and 0.35 (15%) in CCSD(T). So ωB97M-V missed our pass mark (0.5 eV and 15%). On the 26 reactions by which the slabs' methods were checked, the mean absolute error was 0.72 eV (21% of the mean size) in ωB97M-V, 0.85 (25%) in ωB97M(2) and 0.32 (9.4%) in CCSD(T). On the 3 that burn ligands, the mean absolute error was 1.68 eV (2.7% of the mean size) in ωB97M-V, 1.68 (2.7%) in ωB97M(2) and 0.32 (2.1%) in CCSD(T) (on the 1 that gave a value). No scored case had Rh or Ir.", "enthalpy_at_25_°C_eV": {"CCSD(T)": 2.07, "ωB97M-V": 2.01, "ωB97M(2)": 2.67}}}, "doses": [{"dose": "IrCl(CO)3", "sum": "1/2 IrSi(s) + IrCl(CO)3(g) → 1/2 Ir3Si(s) + 3 CO(g) + Cl*", "steps": [{"step": "IrCl(CO)3(g) → IrCl(CO)3*", "rev-vdW-DF2": [-2.97, 0.0, 3.7, 3.6, 3.6], "r²SCAN+rVV10": [-3.44, 0.0, 3.7, 3.6, 3.6], "optB88-vdW": [-2.88, 0.0, 3.7, 3.6, 3.6], "RPBE": [-1.57, 0.0, 3.7, 3.6, 3.6]}, {"step": "IrCl(CO)3* → IrCl(CO)2* + CO*", "rev-vdW-DF2": [-0.51, 0.05, 12.1, 12.2, 12.3], "r²SCAN+rVV10": [-0.6, 0.02, 12.4, 12.5, 12.5], "optB88-vdW": [-0.44, 0.06, 12.0, 12.2, 12.2], "RPBE": [-0.65, 0.01, 12.5, 12.6, 12.6], "bonds_at_the_saddle": "Ir–C 2.55 Å", "log10_prefactor": 12.7}, {"step": "IrCl(CO)2* → IrCl(CO)* + CO*", "rev-vdW-DF2": [0.07, 0.61, 5.7, 6.8, 7.6], "r²SCAN+rVV10": [0.25, 0.71, 4.7, 5.9, 6.9], "optB88-vdW": [0.07, 0.59, 5.9, 6.9, 7.7], "RPBE": [0.4, 0.77, 4.0, 5.4, 6.4], "bonds_at_the_saddle": "Ir–C 2.88 Å", "log10_prefactor": 12.1}, {"step": "IrCl(CO)* → IrCl* + CO*", "rev-vdW-DF2": [0.6, 1.1, 1.0, 3.1, 4.5], "r²SCAN+rVV10": [0.7, 1.13, 0.8, 2.9, 4.3], "optB88-vdW": [0.57, 1.07, 1.4, 3.3, 4.7], "RPBE": [0.64, 0.84, 3.8, 5.4, 6.5], "bonds_at_the_saddle": "Ir–C 2.62 Å", "log10_prefactor": 12.8}, {"step": "IrCl* → Ir* + Cl*", "rev-vdW-DF2": [0.05, 0.32, 8.8, 9.4, 9.8], "r²SCAN+rVV10": [0.04, 0.36, 8.3, 9.0, 9.5], "optB88-vdW": [0.03, 0.34, 8.6, 9.3, 9.7], "RPBE": [-0.02, 0.36, 8.4, 9.1, 9.5], "bonds_at_the_saddle": "Ir–Cl 2.75 Å", "log10_prefactor": 12.2}, {"step": "CO* → CO(g)", "times": "3", "rev-vdW-DF2": [1.51, 1.51, 0.9, 3.5, 5.4], "r²SCAN+rVV10": [1.62, 1.62, -0.3, 2.5, 4.5], "optB88-vdW": [1.44, 1.44, 1.6, 4.1, 5.9], "RPBE": [1.07, 1.07, 5.5, 7.3, 8.6], "log10_prefactor": 16.8}, {"step": "Ir* → Ir(s)", "reaction_energy_eV": {"rev-vdW-DF2": -1.2, "r²SCAN+rVV10": -1.33, "optB88-vdW": -1.1, "RPBE": -1.08}}, {"step": "3/2 IrSi(s) → 1/2 Ir3Si(s) + Si*", "times": "1/3", "reaction_energy_eV": {"rev-vdW-DF2": 0.74, "r²SCAN+rVV10": 0.88, "optB88-vdW": 0.78, "RPBE": 0.75}}, {"step": "3 Ir(s) + Si* → Ir3Si(s)", "times": "1/3", "reaction_energy_eV": {"rev-vdW-DF2": -0.91, "r²SCAN+rVV10": -1.09, "optB88-vdW": -0.86, "RPBE": -0.95}}]}, {"dose": "SiHCl3", "sum": "SiHCl3(g) → SiCl2* + HCl(g)", "steps": [{"step": "SiHCl3(g) → SiHCl3*", "rev-vdW-DF2": [-0.47, 0.0, 4.8, 4.8, 4.8], "r²SCAN+rVV10": [-0.54, 0.0, 4.8, 4.8, 4.8], "optB88-vdW": [-0.55, 0.0, 4.8, 4.8, 4.8], "RPBE": [0.25, 0.25, -1.2, -0.5, 0.0]}, {"step": "SiHCl3* → SiCl3* + H*", "rev-vdW-DF2": [-1.4, 0.04, 11.7, 11.7, 11.8], "r²SCAN+rVV10": [-1.67, 0.02, 11.9, 11.9, 11.9], "optB88-vdW": [-1.21, 0.09, 11.2, 11.3, 11.4], "RPBE": [-1.03, 0.15, 10.5, 10.8, 11.0], "bonds_at_the_saddle": "Si–H 1.56 Å", "log10_prefactor": 12.1}, {"step": "SiCl3* → SiCl2* + Cl*", "rev-vdW-DF2": [-0.67, 0.02, 12.5, 12.5, 12.6], "r²SCAN+rVV10": [-0.78, 0.03, 12.4, 12.4, 12.5], "optB88-vdW": [-0.65, 0.02, 12.5, 12.5, 12.5], "RPBE": [-0.75, 0.05, 12.1, 12.2, 12.3], "bonds_at_the_saddle": "Cl–Si 2.49 Å", "log10_prefactor": 12.7}, {"step": "Cl* + H* → HCl*", "rev-vdW-DF2": [1.39, 1.47, -1.6, 1.0, 2.8], "r²SCAN+rVV10": [1.67, 1.75, -4.6, -1.4, 0.7], "optB88-vdW": [1.33, 1.43, -1.2, 1.3, 3.1], "RPBE": [1.32, 1.55, -2.4, 0.3, 2.2], "bonds_at_the_saddle": "Cl–H 1.55 Å", "log10_prefactor": 13.9}, {"step": "HCl* → HCl(g)", "rev-vdW-DF2": [0.34, 0.34, 10.9, 11.4, 11.7], "r²SCAN+rVV10": [0.39, 0.39, 10.3, 10.9, 11.4], "optB88-vdW": [0.36, 0.36, 10.6, 11.2, 11.6], "RPBE": [0.0, 0.0, 13.0, 13.1, 13.1], "log10_prefactor": 14.4}]}, {"dose": "H2", "sum": "1/2 Ir3Si(s) + SiCl2* + 3/2 H2(g) + Cl* → 3/2 IrSi(s) + 3 HCl(g)", "steps": [{"step": "SiCl2* → SiCl* + Cl*", "rev-vdW-DF2": [-0.03, 0.36, 9.1, 9.8, 10.2], "r²SCAN+rVV10": [-0.03, 0.39, 8.7, 9.4, 10.0], "optB88-vdW": [0.01, 0.38, 8.9, 9.6, 10.1], "RPBE": [-0.24, 0.28, 9.9, 10.4, 10.8], "bonds_at_the_saddle": "Si–Cl 3.60 Å", "log10_prefactor": 12.9}, {"step": "H2(g) → H2*", "times": "3/2", "rev-vdW-DF2": [-0.06, 0.0, 5.8, 5.7, 5.7], "r²SCAN+rVV10": [-0.07, 0.0, 5.8, 5.7, 5.7], "optB88-vdW": [-0.07, 0.0, 5.8, 5.7, 5.7], "RPBE": [0.02, 0.02, 5.8, 5.7, 5.7]}, {"step": "SiCl* → Cl* + Si*", "rev-vdW-DF2": [-0.21, 0.41, 8.2, 9.0, 9.5], "r²SCAN+rVV10": [-0.24, 0.5, 7.3, 8.2, 8.8], "optB88-vdW": [-0.2, 0.36, 8.8, 9.5, 9.9], "RPBE": [-0.13, 0.58, 6.4, 7.5, 8.2], "bonds_at_the_saddle": "Si–Cl 2.14 Å", "log10_prefactor": 12.6}, {"step": "1/2 Ir3Si(s) + Si* → 3/2 IrSi(s)", "reaction_energy_eV": {"rev-vdW-DF2": -0.74, "r²SCAN+rVV10": -0.88, "optB88-vdW": -0.78, "RPBE": -0.75}}, {"step": "H2* → 2 H*", "times": "3/2", "rev-vdW-DF2": [-0.66, 0.42, 6.4, 7.2, 7.7], "r²SCAN+rVV10": [-0.99, 0.4, 6.6, 7.3, 7.8], "optB88-vdW": [-0.51, 0.43, 6.4, 7.1, 7.7], "RPBE": [-0.48, 0.53, 5.3, 6.2, 6.9], "bonds_at_the_saddle": "H–H 0.79 Å", "log10_prefactor": 10.9}, {"step": "Cl* + H* → HCl*", "times": "3", "values": "as above"}, {"step": "HCl* → HCl(g)", "times": "3", "values": "as above"}]}]}, "competing_reactions": {"fastest_steps_of_each_reactant_and_ligand": {"IrCl(CO)3*": [{"step": "IrCl(CO)3* → Ir(CO)3* + Cl*, with no saddle by assumption", "note": "Many starts of IrCl(CO)3* fell apart as they relaxed on the learned potential PET-MAD, so the simulation lets it split and rejoin with no saddle, beside any path that has one. DFT didn't test that.", "reaction_energy_eV": {"rev-vdW-DF2": -0.9, "r²SCAN+rVV10": -1.04, "optB88-vdW": -0.7, "RPBE": -0.76}}, {"step": "IrCl(CO)3* → IrCl(CO)2* + CO*", "values": "as above"}, {"step": "IrCl(CO)3* → Ir(CO)3* + Cl*", "rev-vdW-DF2": [-0.9, 0.3, 8.2, 8.8, 9.1], "r²SCAN+rVV10": [-1.04, 0.27, 8.6, 9.1, 9.4], "optB88-vdW": [-0.7, 0.44, 6.7, 7.5, 8.0], "RPBE": [-0.76, 0.55, 5.6, 6.6, 7.3], "bonds_at_the_saddle": "Ir–Cl 2.86 Å", "log10_prefactor": 11.4}, {"step": "IrCl(CO)3* → IrCl(CO)3(g)", "rev-vdW-DF2": [2.97, 2.97, -12.9, -7.5, -3.8], "r²SCAN+rVV10": [3.44, 3.44, -17.9, -11.7, -7.4], "optB88-vdW": [2.88, 2.88, -12.0, -6.8, -3.2], "RPBE": [1.57, 1.57, 1.9, 4.7, 6.6], "log10_prefactor": 18.5}], "SiHCl3*": [{"step": "SiHCl3* → SiHCl3(g)", "rev-vdW-DF2": [0.47, 0.47, 11.3, 12.0, 12.5], "r²SCAN+rVV10": [0.54, 0.54, 10.6, 11.4, 12.0], "optB88-vdW": [0.55, 0.55, 10.5, 11.4, 12.0], "RPBE": [-0.25, 0.0, 13.0, 13.1, 13.1], "log10_prefactor": 16.2}, {"step": "SiHCl3* → SiCl3* + H*", "values": "as above"}, {"step": "SiHCl3* → SiHCl2* + Cl*", "note": "Its top isn't a converged saddle, but is held where a learned potential's was.", "rev-vdW-DF2": [-1.78, 0.12, 10.8, 11.0, 11.2], "r²SCAN+rVV10": [-2.07, 0.1, 11.0, 11.2, 11.3], "optB88-vdW": [-1.59, 0.15, 10.4, 10.7, 10.9], "RPBE": [-1.5, 0.17, 10.3, 10.6, 10.8], "log10_prefactor": 12.1}], "H2*": [{"step": "H2* → H2(g)", "rev-vdW-DF2": [0.06, 0.06, 11.8, 11.7, 11.6], "r²SCAN+rVV10": [0.07, 0.07, 11.6, 11.6, 11.5], "optB88-vdW": [0.07, 0.07, 11.7, 11.6, 11.6], "RPBE": [-0.02, 0.0, 12.6, 12.4, 12.2], "log10_prefactor": 12.2}, {"step": "H2* → 2 H*", "values": "as above"}, {"step": "H2* + Cl* → HCl* + H*", "rev-vdW-DF2": [0.73, 0.94, 0.3, 1.9, 3.0], "r²SCAN+rVV10": [0.68, 0.92, 0.5, 2.1, 3.2], "optB88-vdW": [0.82, 1.02, -0.5, 1.2, 2.4], "RPBE": [0.84, 1.05, -0.8, 1.0, 2.2], "bonds_at_the_saddle": "H–H 1.14 Å, H–Cl 1.49 Å", "log10_prefactor": 10.2}], "CO*": [{"step": "CO* → CO(g)", "values": "as above"}, {"step": "CO* → C* + O*", "rev-vdW-DF2": [1.82, 2.46, -13.0, -8.5, -5.4], "r²SCAN+rVV10": [1.65, 2.65, -15.1, -10.2, -6.8], "optB88-vdW": [1.86, 2.35, -11.9, -7.6, -4.6], "RPBE": [1.94, 2.48, -13.2, -8.7, -5.5], "bonds_at_the_saddle": "C–O 2.24 Å", "log10_prefactor": 13.1}]}, "the_precursor_alone": {"about": "One dose and purge of the precursor on the clean face at 400 °C, in rev-vdW-DF2's simulation.", "gases_given_off_less_taken_up_per_nm2": {"CO(g)": 110, "IrCl(CO)3(g)": -35, "SiCl2(g)": 2.8, "Cl2(g)": 2.4, "SiCl4(g)": 1.6}, "left_on_each_nm2": {"Cl*": 9.1, "SiCl3*": 3.0}, "doubt": "For its gases to leave at 400 °C, the model's crowding has to weaken their binding: Cl2's by at least 2.2 eV. On a real face they may stay, or react in another way.", "one_of_its_routes": "IrCl(CO)3(g) → Ir(s) + 3 CO(g) + Cl*", "steps": [{"step": "IrCl(CO)3(g) → IrCl(CO)3*", "values": "as above"}, {"step": "IrCl(CO)3* → IrCl(CO)2* + CO*", "values": "as above"}, {"step": "IrCl(CO)2* → IrCl(CO)* + CO*", "values": "as above"}, {"step": "IrCl(CO)* → IrCl* + CO*", "values": "as above"}, {"step": "IrCl* → Ir* + Cl*", "values": "as above"}, {"step": "CO* → CO(g)", "times": "3", "values": "as above"}, {"step": "Ir* → Ir(s)", "values": "as above"}]}, "by_thermodynamics": {"about": "Each reactant's most favourable overall reaction by itself or with the film, whatever its rate, among the calculated solids and this network's gases, by rev-vdW-DF2's free energy at 300 °C.", "IrCl(CO)3": {"reaction": "25/8 IrSi(s) + IrCl(CO)3(g) → 11/8 Ir3Si(s) + 3/2 SiO2(s) + 3 C(s) + 1/4 SiCl4(g)", "electronic energy, and free energy at 200, 300 and 400 °C with each gas at 1 bar, in eV": {"rev-vdW-DF2": [-7.73, -6.29, -6.01, -5.73], "r²SCAN+rVV10": [-8.45, -7.01, -6.74, -6.45], "optB88-vdW": [-7.94, -6.5, -6.23, -5.94], "RPBE": [-5.47, -4.04, -3.76, -3.48]}, "agreement": "The functionals agree on the sign at 300 °C, where they differ by up to 2.98 eV, or 52% of its mean size."}, "SiHCl3": {"reaction": "IrSi(s) + SiHCl3(g) → 1/4 Ir4Si5(s) + 3/4 SiCl4(g) + 1/2 H2(g)", "electronic energy, and free energy at 200, 300 and 400 °C with each gas at 1 bar, in eV": {"rev-vdW-DF2": [-0.13, -0.17, -0.18, -0.18], "r²SCAN+rVV10": [-0.14, -0.19, -0.2, -0.2], "optB88-vdW": [-0.1, -0.14, -0.15, -0.16], "RPBE": [-0.05, -0.1, -0.1, -0.11]}, "agreement": "The functionals agree on the sign at 300 °C, where they differ by up to 0.10 eV, or 63% of its mean size."}, "H2": "none"}, "decomposition_in_the_gas": {"method": "Single points in Gaussian bases in our DFT code, on PBE0-D3(BJ) structures, for the single steps that a search with the learned potential OrbMol-v2 found likeliest. Saddles have transition-state theory's rates, and bonds that break without one a ceiling, from rejoining at every collision. The rates are for 10 Pa of the vapour in 100 Pa of N2, and are forward ones alone, so less is lost where the products rejoin. Surfaces, chains and routes of several steps aren't counted, and can be far faster. Against 5 measured rates of silanes' and aluminium alkyls' eliminations at high pressure, the rates were off by a mean factor of 18.1 in ωB97M-V, 19.8 in PBE0-D3(BJ) and 86.0 in r²SCAN-D4. As free-energy barriers, in ωB97M-V, 8 differences between them of over 0.2 eV (0.68 on average) were 29% off, and 100% had the right sign. So ωB97M-V missed our pass mark (tenfold, with differences under 50% off and 85% right in sign). No transition metal's rate was checked, nor the slowing at low pressure. These rates aren't in the simulation.", "IrCl(CO)3": {"fastest_at_400_°C": "IrCl(CO)3 → IrCl(CO)2 + CO", "log10 of a ceiling on the calculated channels' forward rate per second at 200, 300 and 400 °C": {"ωB97M-V": [0.7, 2.7, 3.9], "PBE0-D3(BJ)": [-0.1, 2.1, 3.5], "r²SCAN-D4": [0.0, 2.2, 3.6], "ωB97M(2)": [0.2, 2.4, 3.7], "CCSD(T)": [1.0, 2.9, 4.1]}}, "SiHCl3": {"fastest_at_400_°C": "SiHCl3 → SiCl2 + HCl", "log10 of the calculated channels' forward rate per second at 200, 300 and 400 °C": {"ωB97M-V": [-18.0, -12.5, -8.6], "PBE0-D3(BJ)": [-16.2, -11.0, -7.4], "r²SCAN-D4": [-15.6, -10.5, -7.0], "ωB97M(2)": [-18.8, -13.1, -9.2], "CCSD(T)": [-18.4, -12.8, -8.9]}}, "H2": {"fastest_at_400_°C": "H2 → 2 H", "log10 of a ceiling on the calculated channels' forward rate per second at 200, 300 and 400 °C": {"ωB97M-V": [-39.8, -31.6, -25.8], "PBE0-D3(BJ)": [-38.0, -30.1, -24.5], "r²SCAN-D4": [-39.4, -31.3, -25.6], "ωB97M(2)": [-39.8, -31.6, -25.8], "CCSD(T)": [-40.2, -31.9, -26.1]}}}}, "simulated_growth": {"about": "Simulated every 25 °C. Growth is the metal's atoms a nm² in the last cycle, and counts from 0.15. It's unlimited, as in chemical vapour deposition, if it's over 30 or if a dose of the precursor by itself still deposits over a quarter as much after 200 to 1,900 s of it, on the shared steps, which lack any traps or routes that this cycle's add. That deposit may then still be changing, by tenfold or more. What one reactant deposits otherwise is named at about that share, and etching is a net loss of the metal. Such rates assume an endless supply of gas. Self-limited growth needn't be saturated, since the cycle may clear the residues that stop a reactant by itself. A window is where growth is self-limited, the metal's share of the deposit is within 9 at.% of the film's, the precursor doesn't go on depositing with its residues, and no foreign solid is named. One is named only if it's favoured at the end of every dose (in unlimited growth, of the precursor's), among the elements and the incomplete set of compounds, nearly all binary, that were calculated. The face also has to hold over one atom a nm² of each of its foreign elements, even if only in whole ligands, so a solid may be favoured within a window too. Of several, the one that gains most for each of its atoms is named, though another may be more stable. All four functionals put every checked deposition from a halide, a carbonyl or RuO4 too far uphill, by about half of its enthalpy's mean size, so a lack of growth, or etching, may be false even where they agree.", "doubt": "At 225 °C in rev-vdW-DF2 the deposit's ratio of Si to Ir is over an eighth off 1, so some or all of it is another silicide or the metal, though it counts as IrSi. Any metal from the precursor by itself grows at this compound face's rates, though it would soon cover the face, so such growth may be false. The precursor's carbon has no sink in the model's main runs, so any that stays shuts the face, and limits the growth by assumption. A lack of deposition by the precursor alone, or a window's upper end, is therefore no sign that it's stable. In the other limit, if its carbon can also become graphite with no barrier, which may be too easy, the precursor alone first goes on depositing at 325 °C in rev-vdW-DF2. Only bare C atoms and chains become graphite, so any other fragments can jam the face, and delay that by over 100 K. In rev-vdW-DF2 at 225 to 250 °C a dose converts or removes nearly all of the main solid in the one layer within reach, so with a deeper reach it might go on. Whether rev-vdW-DF2 has a window rests on which adsorbates are assumed to crowd each other.", "rev-vdW-DF2": {"outcomes": {"50 to 125 °C": "no growth of IrSi", "150 to 200 °C": "self-limited growth, off the film's composition", "225 °C": "self-limited growth; a dose converts or removes nearly all of the main solid within reach, so the amounts may depend on that assumed depth", "250 °C": "self-limited growth, off the film's composition; a dose converts or removes nearly all of the main solid within reach, so the amounts may depend on that assumed depth", "275 to 375 °C": "self-limited growth, off the film's composition", "400 to 650 °C": "unlimited growth, off the film's composition"}, "°C": [100, 150, 200, 250, 300, 350, 400], "Ir in a cycle": [0, 2.1, 4.2, 11, 13, 16, 19], "Si in a cycle": [0, 0, 1.4, 1.6, 1.7, 2.0, 2.3], "Ir from the precursor alone, with no sink for its carbon": [0, 0, 0.023, 0.013, 0.064, 0.63, 5.1], "Ir from the precursor alone, if its residues can form solids, and its carbon graphite, with no barrier": [0, 0, 0.023, 0.013, 0.064, 0.63, 5.1], "C left in broken ligands by its first dose": [0, 0, 0, 0, 0, 0, 0], "at_125_°C_where_the_cycles_give_no_growth": {"left_on_each_nm2": {"H*": 10, "SiCl2*": 3.5, "IrCl(CO)*": 3.1, "SiCl3*": 0.6}, "most_limiting_step": "IrCl(CO)* → IrCl* + CO*, in the dose and purge of H2. Its barrier on the bare face is 1.10 eV. Made ten times faster both ways, it raises the growth a few cycles later from 0.0028 to 1.7, the most of 3 tried that pile up no residue. Over the last 20 of 200 more cycles the mean growth is 1.6 with that haste, and 0.0029 without."}}, "r²SCAN+rVV10": {"outcomes": {"50 to 150 °C": "no growth of IrSi", "175 to 275 °C": "self-limited growth, off the film's composition", "300 °C": "self-limited growth, off the film's composition; a dose converts or removes nearly all of the main solid within reach, so the amounts may depend on that assumed depth", "325 to 400 °C": "self-limited growth, off the film's composition", "425 °C": "self-limited growth, off the film's composition; a dose converts or removes nearly all of the main solid within reach, so the amounts may depend on that assumed depth", "450 to 525 °C": "unlimited growth, off the film's composition; a dose converts or removes nearly all of the main solid within reach, so the amounts may depend on that assumed depth", "550 to 650 °C": "unlimited growth, off the film's composition"}, "°C": [100, 150, 200, 250, 300, 350, 400], "Ir in a cycle": [0, 0, 2.5, 4.3, 11, 14, 17], "Si in a cycle": [0, 0, 0, 0.97, 1.8, 1.7, 2.4], "Ir from the precursor alone, with no sink for its carbon": [0, 0, 0, 0.029, 0.017, 0.16, 1.3], "Ir from the precursor alone, if its residues can form solids, and its carbon graphite, with no barrier": [0, 0, 0, 0.029, 0.017, 0.16, 1.3], "still_changing_in_the_last_cycle": "175 °C", "C left in broken ligands by its first dose": [0, 0, 0, 0, 0, 0, 0], "at_150_°C_where_the_cycles_give_no_growth": {"left_on_each_nm2": {"H*": 10, "IrCl(CO)*": 3.5, "SiCl2*": 2.5, "SiCl3*": 1.3}, "most_limiting_step": "The face is still slowly filling with Cl, of which the doses remove less than they bring."}}, "optB88-vdW": {"outcomes": {"50 to 100 °C": "no growth of IrSi", "125 to 425 °C": "self-limited growth, off the film's composition", "450 to 650 °C": "unlimited growth, off the film's composition"}, "°C": [100, 150, 200, 250, 300, 350, 400], "Ir in a cycle": [0.0056, 2.9, 6.0, 11, 12, 15, 16], "Si in a cycle": [0, 0, 0.17, 1.5, 1.6, 1.8, 2.0], "Ir from the precursor alone, with no sink for its carbon": [0, 0, 0.0068, 0, 0.018, 0.17, 1.6], "Ir from the precursor alone, if its residues can form solids, and its carbon graphite, with no barrier": [0, 0, 0.0068, 0, 0.018, 0.17, 1.6], "C left in broken ligands by its first dose": [0, 0, 0, 0, 0, 0, 0], "at_100_°C_where_the_cycles_give_no_growth": {"left_on_each_nm2": {"H*": 10, "IrCl(CO)*": 3.2, "SiCl2*": 2.9, "SiCl3*": 1.1}, "most_limiting_step": "The face is still slowly filling with Cl, of which the doses remove less than they bring."}}, "RPBE": {"outcomes": {"50 to 100 °C": "no growth of IrSi", "125 to 450 °C": "self-limited growth, off the film's composition", "475 to 650 °C": "unlimited growth, off the film's composition"}, "°C": [100, 150, 200, 250, 300, 350, 400], "Ir in a cycle": [0, 0.81, 1.3, 1.5, 2.2, 2.7, 4.8], "Si in a cycle": [0, 0, 0.024, 0.047, 0.063, 0, 0], "Ir from the precursor alone, with no sink for its carbon": [0, 0.025, 0.02, 0, 0.0052, 0.052, 0.28], "Ir from the precursor alone, if its residues can form solids, and its carbon graphite, with no barrier": [0, 0.025, 0.02, 0, 0.0052, 0.052, 0.28], "still_changing_in_the_last_cycle": "175 °C", "C left in broken ligands by its first dose": [0, 0, 0, 0, 0, 0, 0], "at_100_°C_where_the_cycles_give_no_growth": {"left_on_each_nm2": {"H*": 10, "Ir(CO)*": 2.9, "SiCl2*": 2.3, "Ir(CO)2*": 1.5}, "most_limiting_step": "The face is still slowly filling with Cl, of which the doses remove less than they bring."}}, "rev-vdW-DF2, if every adsorbate crowds every other": {"50 to 275 °C": "no growth of IrSi", "300 to 325 °C": "self-limited growth, off the film's composition", "350 °C": "unlimited growth, off the film's composition", "375 °C": "self-limited growth, off the film's composition", "400 to 650 °C": "unlimited growth, off the film's composition"}, "rev-vdW-DF2, if a metal atom can join or leave the film with one halogen, as at a kink": {"50 to 125 °C": "no growth of IrSi", "150 to 200 °C": "self-limited growth, off the film's composition", "225 °C": "self-limited growth; a dose converts or removes nearly all of the main solid within reach, so the amounts may depend on that assumed depth", "250 °C": "self-limited growth, off the film's composition; a dose converts or removes nearly all of the main solid within reach, so the amounts may depend on that assumed depth", "275 to 375 °C": "self-limited growth, off the film's composition", "400 to 650 °C": "unlimited growth, off the film's composition"}}, "one_simulated_cycle": {"about": "Cycle 35 of rev-vdW-DF2's simulation at 225 °C, on each nm². Only the largest amounts are given.", "doses": [{"dose": "IrCl(CO)3", "gases_given_off_less_taken_up": {"CO(g)": 14, "IrCl(CO)3(g)": -4.5, "H2(g)": 0.19, "HCl(g)": 0.17}, "left_after_its_purge": {"Cl*": 5.1, "SiCl2*": 2.1, "H*": 0.24, "SiCl3*": 0.064}, "change_in_solids": {"IrSi(s)": -5.1, "Ir3Si(s)": 3.0, "Ir(s)": 0.66, "Ir2Si(s)": -0.038}}, {"dose": "SiHCl3", "gases_given_off_less_taken_up": {"SiHCl3(g)": -3.3, "HCl(g)": 3.0, "H2(g)": 0.28}, "left_after_its_purge": {"Cl*": 7.6, "SiCl2*": 3.4, "SiCl3*": 0.67}, "change_in_solids": {"IrSi(s)": 1.7, "Ir(s)": -0.63, "Ir3Si(s)": -0.42, "Ir2Si(s)": 0.071}}, {"dose": "H2", "gases_given_off_less_taken_up": {"HCl(g)": 11, "H2(g)": -6.0}, "left_after_its_purge": {"Cl*": 5.1, "H*": 0.79}, "change_in_solids": {"IrSi(s)": 6.1, "Ir3Si(s)": -2.0}}]}, "simulated_window_up_to_400_°C": {"rev-vdW-DF2": "225 °C", "r²SCAN+rVV10": "none", "optB88-vdW": "none", "RPBE": "none", "agreement": "The functionals disagree on whether there is one.", "rev-vdW-DF2, if every adsorbate crowds every other": "none", "rev-vdW-DF2, if a metal atom can join or leave the film with one halogen, as at a kink": "225 °C", "what the precursor's own deposition leaves of each window if its carbon can also become graphite with no barrier": {"rev-vdW-DF2": "225 °C"}, "self-limited growth, without the window's other conditions": {"rev-vdW-DF2": "150 to 375 °C", "r²SCAN+rVV10": "175 to 400 °C", "optB88-vdW": "125 to 400 °C", "RPBE": "125 to 400 °C"}}}